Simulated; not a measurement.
{"formula": "C5H4Br13Cu5N", "space_group": "P-1", "property": "orbital make-up of the electronic states", "method": {"name": "r²SCAN+rVV10, with Löwdin's projections of the states", "program": "our DFT code", "known_error": "In our tests on 61 crystals, our DFT code and VASP agreed within 0.05 eV on a centre and 1 point on a share nine times in ten, but another choice of orbitals often changes a share by 10 to 60% of itself, and typically moves a centre by 0.1 eV, or by 0.3 for an early metal's d and 0.7 for a metal's p."}, "notes": ["Our DFT code projects the states on free atoms' orbitals, made orthogonal by Löwdin's method, and our own script averages over energy, so counts and shares are approximate.", "A shell's centre is the mean energy of the middle 80% of its filled states, over all its element's atoms, and its marks are the means around their 10% and 90% points. Its count includes its share of the bonds, so a formally empty shell has one too.", "Energies are from the valence-band top, and states are counted down to −12 eV. A shell may have gaps between its marks, so its centre is a mean and needn't be a level. Weight in a distant band can pull a mark far out, and the centre too.", "The shares of the highest filled and the lowest empty state are means over any states that are degenerate with them. Those within 0.3 eV can differ, since a flatter band nearby can outweigh that state.", "The rest of the states lies in shells that aren't named, such as most elements' outer s, or in no orbital, as between the atoms. Most metals' empty p shells aren't projected on, so their neighbours' counts and shares take in part of that weight.", "These states are calculated without spin–orbit coupling, which would split Br 4p.", "The remaining notes are on the crystal's structure and ground state.", "r²SCAN binds monovalent Cu in halides too weakly against divalent Cu and the metal, by 0.3 to 0.5 eV for each Cu atom in our tests against measurement. So it makes the real CuCl, CuBr and CuI unstable, and halides with less Cu too stable.", "Without a U, the gap in r²SCAN+rVV10 of a compound with moments on an open d shell can be several times too narrow.", "r²SCAN+rVV10 can choose the wrong magnetic order, or give one to a crystal that really has none."], "caution": "Some of these results are doubtful; see the notes after them.", "values": {"filled_shells": {"N 2p": {"electrons_per_atom": 3.1, "centre_eV": -7.52, "lower_mark_eV": -10.9, "upper_mark_eV": -4.0}, "H 1s": {"electrons_per_atom": 0.6, "centre_eV": -7.19, "lower_mark_eV": -10.0, "upper_mark_eV": -4.9}, "Cu 3d": {"electrons_per_atom": 9.5, "centre_eV": -2.39, "lower_mark_eV": -4.0, "upper_mark_eV": -1.0}, "C 2p": {"electrons_per_atom": 2.5, "centre_eV": -6.05, "lower_mark_eV": -9.8, "upper_mark_eV": -2.3}, "Br 4p": {"electrons_per_atom": 5.4, "centre_eV": -2.54, "lower_mark_eV": -4.7, "upper_mark_eV": -0.7}}, "shares_within_0.3_eV_of_the_valence_band_top_percent": {"Br 4p": 71, "Cu 3d": 26, "C 2p": 1, "the rest": 2}, "shares_within_0.3_eV_of_the_conduction_band_bottom_percent": {"Br 4p": 53, "Cu 3d": 44, "the rest": 2}, "shares_of_the_highest_filled_state_percent": {"Br 4p": 76, "Cu 3d": 21, "C 2p": 1, "the rest": 1}, "shares_of_the_lowest_empty_state_percent": {"Br 4p": 49, "Cu 3d": 47, "C 2p": 1, "the rest": 3}, "other_spins_edge_below_the_valence_band_top_eV": 0.3, "other_spins_edge_above_the_conduction_band_bottom_eV": 0.12, "top_and_bottom_have_opposite_spins": true}, "structure": {"cell": {"a": 9.689, "b": 9.861, "c": 12.816, "alpha": 102.86, "beta": 96.84, "gamma": 98.96}, "sites": [["N", "2i", 0.1992, 0.4, 0.1398], ["H", "2i", 0.0604, 0.3603, 0.2455], ["H", "2i", 0.1187, 0.3708, 0.0742], ["H", "2i", 0.3389, 0.4409, 0.0361], ["H", "2i", 0.5037, 0.5108, 0.376], ["Cu", "2i", 0.0375, 0.8382, 0.2555], ["Cu", "2i", 0.1404, 0.88, 0.536], ["Cu", "2i", 0.2278, 0.9252, 0.8164], ["Cu", "2i", 0.3106, 0.9597, 0.0905], ["Cu", "2i", 0.4498, 0.9833, 0.3626], ["C", "2i", 0.1695, 0.396, 0.2386], ["C", "2i", 0.2797, 0.4362, 0.325], ["C", "2i", 0.3294, 0.4416, 0.1194], ["C", "2i", 0.4169, 0.4801, 0.3088], ["C", "2i", 0.441, 0.4826, 0.2045], ["Br", "2i", 0.025, 0.6904, 0.3846], ["Br", "2i", 0.046, 0.0049, 0.1448], ["Br", "2i", 0.0595, 0.3686, 0.8872], ["Br", "2i", 0.1473, 0.0341, 0.4141], ["Br", "2i", 0.1496, 0.7278, 0.659], ["Br", "2i", 0.2125, 0.7671, 0.9351], ["Br", "2i", 0.2421, 0.4277, 0.4634], ["Br", "2i", 0.256, 0.0751, 0.689], ["Br", "2i", 0.3303, 0.7962, 0.2084], ["Br", "2i", 0.3526, 0.1123, 0.9687], ["Br", "2i", 0.3754, 0.4594, 0.8214], ["Br", "2i", 0.443, 0.8246, 0.4821], ["Br", "2i", 0.4546, 0.1387, 0.2416]], "relaxed_in": "r²SCAN+rVV10", "starting_structure": "a measured one from the Crystallography Open Database"}, "ground_state": {"method": "r²SCAN+rVV10", "program": "our DFT code", "energy_above_hull_meV_per_atom": 113, "magnetic_order": "ferrimagnetic", "kind_of_order_is_decided_in_this_method": false}, "notes_on_the_results": {"notes": ["What a shell has below the lowest energy that is counted, as in the 2s bands of N, O and F, is left out, so its count can be short. That limit may run through a band here, so the marks and centres of N 2p and H 1s may depend on it.", "The remaining notes are on the crystal's structure and ground state.", "The magnetic order is undecided, since the lowest states are too close to rank with confidence.", "The gap depends on the order: in r²SCAN+rVV10 and on the same k-points, another state, with opposed spins and no net moment, has a gap that is 0.10 eV wider."]}, "run_times": {"this_property": ["Our DFT code, r²SCAN+rVV10 single point with density of states (56 atoms, 3×3×3 k-mesh, 180-point k-mesh for the density of states, spin-polarised): 10 min on 16 vCPUs (AMD EPYC)."]}}